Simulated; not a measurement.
{"formula": "C9H14BrNO", "space_group": "Cc", "property": "band gap", "method": {"name": "HSE06, without phonons or spin–orbit coupling, but for the values that name the coupling", "program": "dft", "known_error": "In our tests on crystals of molecules or rare-gas atoms, HSE06's gap was 2 to 4.6 eV narrower than our G₀W₀'s and 3.8 narrower than one measured band gap, though 0.3 above one edge of absorption."}, "notes": ["HSE06's band edges were sought on its k-mesh, at points where the ground state's bands lie at or near their edges, and where its own levels pointed to a narrower gap. So a place that symmetry doesn't fix is usually taken from those bands, and is only rough.", "Coordinates of k are in the reciprocal axes of the conventional cell."], "structure": {"cell": {"a": 5.888, "b": 18.571, "c": 8.048, "beta": 95.32}, "sites": [["C", "4a", 0, 0.0514, 0], ["C", "4a", 0.0279, 0.3036, 0.0599], ["C", "4a", 0.1355, 0.1594, 0.4135], ["C", "4a", 0.1614, 0.1052, 0.2716], ["C", "4a", 0.1579, 0.0969, 0.9025], ["C", "4a", 0.3371, 0.1391, 0.175], ["C", "4a", 0.3462, 0.2074, 0.4178], ["C", "4a", 0.3833, 0.114, 0.0072], ["C", "4a", 0.4435, 0.4105, 0.659], ["H", "4a", 0.081, -0.0006, 0.0327], ["H", "4a", 0.0735, 0.1473, 0.8622], ["H", "4a", 0.1197, 0.1339, 0.5336], ["H", "4a", 0.1849, 0.2752, 0.0404], ["H", "4a", 0.1967, 0.0691, 0.7888], ["H", "4a", 0.2301, 0.0537, 0.3214], ["H", "4a", 0.3041, 0.2648, 0.4192], ["H", "4a", 0.328, 0.4428, 0.7279], ["H", "4a", 0.3435, 0.4605, 0.4208], ["H", "4a", 0.3555, 0.3595, 0.6282], ["H", "4a", 0.4852, 0.1539, 0.9474], ["H", "4a", 0.4622, 0.2121, 0.6766], ["H", "4a", 0.4855, 0.0645, 0.0202], ["H", "4a", 0.4819, 0.3084, 0.883], ["O", "4a", 0.098, 0.2664, 0.7078], ["N", "4a", 0.4378, 0.1933, 0.2537], ["Br", "4a", 0.1186, 0.4055, 0.0871]], "relaxed_in": "r²SCAN+rVV10", "starting_structure": "a measured one from the Crystallography Open Database"}, "values": {"band_gap_eV": 4.64, "gap_type": "indirect", "valence_top_at": "near k = (0.44, 1, −0.12)", "conduction_bottom_at": "near k = (0.17, 1, 0.19)", "least_direct_gap_eV": 4.7, "least_direct_gap_at": "near k = (0.27, 1, 0.13)", "band_gap_with_spin_orbit_eV": 4.64}, "ground_state": {"method": "r²SCAN+rVV10", "program": "dft", "energy_above_hull_meV_per_atom": 224, "band_gap_eV": 3.65, "magnetic_order": "none"}, "notes_on_the_results": {"notes": ["Spin–orbit coupling doesn't change the gap in r²SCAN on this structure, and so is taken not to change HSE06's.", "The remaining notes are on the crystal's structure and ground state.", "Its volume ends 7% smaller than in the measured structure from which it began. The calculation leaves out thermal and zero-point expansion."]}, "run_times": {"this_property": ["HSE06 single point with band energies (52 atoms, 15 k-points, bands at 8 k-points): 35 s on 16 vCPUs (AMD EPYC).", "r²SCAN single point, 2 runs (52 atoms): 10 s (24 k-points) and 19 s (108 k-points) on 16 vCPUs (AMD EPYC).", "r²SCAN single point with band energies, 3 runs (52 atoms, 24 k-points): from 18 s (bands at 39 k-points) to 26 s (bands at 82 k-points) on 16 vCPUs (AMD EPYC), summing to 62 s.", "r²SCAN+SOC single point with band energies (52 atoms, 24 k-points, with a search for the band edges over many further k-points): 69 s on 16 vCPUs (AMD EPYC).", "Together these used 52 vCPU-minutes.", "Of these, the runs added for a study of the band edges with spin–orbit coupling (methods run: r²SCAN, r²SCAN+SOC) used 43 vCPU-minutes.", "A calculation may also rest on runs that weren't added for it."]}}